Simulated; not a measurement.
{"formula": "BSeF", "space_group": "Pm", "property": "relaxed structure and formation energy", "method": {"name": "r²SCAN+rVV10", "program": "dft", "known_error": "On layered crystals in our tests, it missed measured formation enthalpies by 0.08 eV per atom and volumes by 1.9% on average; but in 131 F-rich crystals, r²SCAN+rVV10, mostly without a U, made every volume smaller than the measured one, by 6% on average. Its competing phases and elements may have used any of our builds. Put on one zero, their energies agreed within 0.13 meV per atom in nine of ten, but about one magnetic run in fifty ended in another state."}, "notes": ["A learned potential took the relaxation's first steps, and DFT finished it. No distortion of lower symmetry was looked for, except any that an order of spins or orbitals brings, so the crystal may be unstable against one.", "The hull is built from a list of measured and predicted phases of these elements, in the same method. Most of those were relaxed by a learned potential and then loosely by DFT, which in a few left the potential's cell as it was.", "A label such as B1 counts that element's sites, in the structure's order.", "Our list of phases has no other structure of this formula, so none was compared.", "The gap in r²SCAN+rVV10 is typically 20 to 30% too narrow, by our tests."], "caution": "Some of these results are doubtful; see the notes after them.", "structure": {"cell": {"a": 4.684, "b": 3.29, "c": 6.113, "beta": 103.75}, "sites": [["B", "1a", 0, 0, 0], ["B", "1b", 0.415, 0.5, 0.724], ["Se", "1a", 0.1279, 0, 0.695], ["Se", "1b", 0.7317, 0.5, 0.03], ["F", "1a", 0.2321, 0, 0.1806], ["F", "1b", 0.5364, 0.5, 0.5447]], "relaxed_in": "r²SCAN+rVV10", "before_relaxation": {"source": "a calculated one from the Alexandria database", "space_group": "Pm", "cell": {"a": 4.779, "b": 3.319, "c": 6.618, "beta": 94.59}, "sites": [["B", "1a", 0, 0, 0], ["B", "1b", 0.4723, 0.5, 0.7486], ["Se", "1a", 0.195, 0, 0.7265], ["Se", "1b", 0.7278, 0.5, 0.0224], ["F", "1a", 0.1857, 0, 0.1688], ["F", "1b", 0.6209, 0.5, 0.5801]]}}, "values": {"formation_energy_eV_per_atom": -1.418, "energy_above_hull_meV_per_atom": 32, "cohesive_energy_eV_per_atom": 4.71, "band_gap_eV": 3.71, "gap_is_direct": false, "least_direct_gap_eV": 3.8, "density_g_per_cm3": 3.95, "volume_Å3_per_atom": 15.25, "magnetic_order": "none", "dimensions_of_bonding": 2, "is_polar": true, "nearest_neighbours_Å": {"B–F": 1.35, "B–Se": 2.09}, "neighbours": {"B1": "1 F at 1.35 Å and 3 Se (1 at 2.09 and 2 at 2.10 Å)", "B2": "1 F at 1.35 Å and 3 Se (1 at 2.09 and 2 at 2.11 Å)", "Se1": "3 B (1 at 2.09 and 2 at 2.11 Å)", "Se2": "3 B (1 at 2.09 and 2 at 2.10 Å)", "F1": "1 B at 1.35 Å", "F2": "1 B at 1.35 Å"}, "lowest_mixture_of_other_formulas": [{"formula": "BF3", "space_group": "P2_1/c", "share_of_atoms": 0.444, "formation_energy_eV_per_atom": -3.015, "structure_is_from": "the Materials Project"}, {"formula": "BSe2", "space_group": "P2_1/c", "share_of_atoms": 0.333, "formation_energy_eV_per_atom": -0.17, "structure_is_from": "the Materials Project"}, {"formula": "BSe", "space_group": "C2/m", "share_of_atoms": 0.222, "formation_energy_eV_per_atom": -0.238, "structure_is_from": "our own calculations"}], "energy_above_that_mixture_meV_per_atom": 32}, "notes_on_the_results": {"notes": ["The crystal's relaxation moved far from the starting structure.", "Through its 3 Se and 1 F, each B shares corners with 6 B (B–Se–B 103 to 104°).", "The strongest bonds, judged by their lengths, form layers, and the shortest contact between those is F–F at 2.86 Å.", "The formation energy is relative to α-rhombohedral B, trigonal Se and F₂ molecules.", "No moments survive from a start with parallel spins.", "The band gap is indirect, from Γ to a point near k = (0.31, 0, 0.21). The least direct gap lies at Γ. Here k is in the reciprocal axes of the conventional cell."]}, "run_times": {"relaxation_and_ground_state": ["The learned potential PET-MAD, first guess at the structure, which DFT may not use (6 atoms): 12 s on 4 vCPUs (AMD EPYC).", "r²SCAN+rVV10 single point (6 atoms, 96 k-points, spin-polarised): 11 s on 4 vCPUs (AMD EPYC).", "r²SCAN+rVV10 relaxation, 2 runs (6 atoms, 96 k-points): 8 s (2 steps) and 18 s (9 steps) on 4 vCPUs (AMD EPYC).", "r²SCAN+rVV10 relaxation (6 atoms, 384 k-points, 4 steps): 9 s on 16 vCPUs (AMD EPYC).", "r²SCAN+rVV10 single point with band energies, 2 runs (6 atoms, 96 k-points): 7 s (bands at 20 k-points) and 12 s (bands at 185 k-points) on 4 vCPUs (AMD EPYC).", "Together these used 6.9 vCPU-minutes."]}}